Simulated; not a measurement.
{"formula": "BaAg2TiS4", "space_group": "I222", "property": "phonon spectrum", "method": {"name": "harmonic phonons by finite displacements in r²SCAN", "program": "The DFT code for the forces and phonopy 4.13 for the interpolation, with our own scripts for the force constants and sums", "known_error": "In our tests of r²SCAN on insulators without moments, the highest optical frequency at Γ, without any longitudinal shift, was typically 1.3% from the measured one (91 crystals) and the entropy at 298 K 1.2% (62), with nine in ten within about 6 and 4%, but one soft polar mode was 30% too low."}, "notes": ["The force constants are from frozen waves at 5 distinct wavevectors, on a superlattice that is at least 12 Å across.", "The LO–TO splitting is from Born charges and ε∞ found by perturbation theory with r²SCAN.", "The optical frequencies at Γ are without the shift of the longitudinal modes.", "The sums over the modes are given whether or not the crystal survives to each temperature, and leave out anharmonicity and thermal expansion.", "An instability between the calculated wavevectors could be missed, as could a weak one to a uniform strain.", "The Debye temperature is that of a Debye spectrum with the same mean frequency, and can lie far from the usual one, which rests on the sound waves.", "Wavevectors q are in the reciprocal axes of the conventional cell.", "The remaining notes are on the crystal's structure and ground state.", "r²SCAN puts Cu's and Ag's filled d levels too high, so such a compound's gap is typically 0.6 to 1.1 eV too narrow, and can close."], "caution": "Some of these results are doubtful; see the notes after them.", "values": {"has_imaginary_modes": false, "highest_frequency_cm-1": 440, "optical_frequencies_at_gamma_cm-1": [40, 48, 51, 56, 69, 71, 108, 114, 128, 141, 145, 159, 197, 221, 244, 269, 278, 363, 392, 398, 409], "highest_longitudinal_frequency_at_gamma_cm-1": 440, "frequencies_at_zone_boundary_cm-1": {"q = (0, 0, 1)": [20, 31, 43, 56, 65, 68, 72, 74, 81, 119, 121, 125, 128, 136, 153, 182, 190, 261, 272, 272, 368, 401, 428, 439], "q = (1/2, 0, 1/2)": [30, 32, 42, 48, 62, 70, 76, 79, 91, 91, 103, 127, 133, 136, 167, 185, 229, 240, 260, 279, 366, 400, 421, 427], "q = (0, 1/2, 1/2)": [32, 39, 42, 52, 54, 60, 65, 74, 93, 96, 120, 123, 139, 140, 168, 187, 208, 242, 274, 278, 366, 403, 405, 438], "q = (1/2, 1/2, 0)": [35, 37, 38, 46, 52, 65, 70, 76, 82, 94, 118, 121, 131, 135, 166, 197, 224, 245, 257, 277, 366, 406, 419, 421]}, "dispersion_cm-1": {"(ζ, 0, 0)": {"ζ = 0": [0, 0, 0, 40, 48, 51, 62, 69, 71, 108, 114, 134, 143, 145, 159, 197, 221, 244, 275, 278, 363, 392, 409, 432], "ζ = 1/4*": [19, 24, 39, 43, 48, 56, 71, 72, 72, 103, 114, 124, 137, 142, 163, 194, 227, 243, 268, 276, 364, 400, 412, 426], "ζ = 1/2*": [28, 36, 41, 47, 50, 64, 73, 77, 77, 103, 115, 120, 132, 135, 174, 184, 228, 237, 259, 280, 367, 414, 414, 421], "ζ = 3/4*": [23, 33, 43, 50, 61, 67, 67, 75, 80, 113, 121, 122, 129, 136, 168, 185, 197, 255, 260, 280, 368, 404, 425, 433], "ζ = 1": [20, 31, 43, 56, 65, 68, 72, 74, 81, 119, 121, 125, 128, 136, 153, 182, 190, 261, 272, 272, 368, 401, 428, 439]}, "(0, ζ, 0)": {"ζ = 0": [0, 0, 0, 40, 48, 56, 57, 71, 79, 114, 122, 128, 141, 151, 159, 197, 221, 244, 269, 281, 363, 392, 398, 440], "ζ = 1/4*": [17, 24, 37, 40, 50, 55, 57, 70, 79, 112, 118, 128, 140, 146, 165, 192, 229, 232, 272, 279, 364, 393, 405, 437], "ζ = 1/2*": [29, 34, 41, 50, 55, 60, 67, 69, 81, 109, 115, 128, 137, 138, 175, 180, 208, 243, 275, 276, 367, 396, 420, 431], "ζ = 3/4*": [28, 30, 42, 54, 65, 66, 68, 73, 84, 112, 120, 126, 130, 136, 164, 186, 187, 256, 273, 273, 368, 400, 428, 433], "ζ = 1": [20, 31, 43, 56, 65, 68, 72, 74, 81, 119, 121, 125, 128, 136, 153, 182, 190, 261, 272, 272, 368, 401, 428, 439]}, "(0, 0, ζ)": {"ζ = 0": [0, 0, 0, 40, 50, 51, 56, 69, 71, 108, 128, 136, 141, 145, 159, 200, 221, 244, 269, 278, 363, 398, 409, 438], "ζ = 1/4": [14, 18, 30, 41, 49, 57, 60, 71, 74, 109, 128, 128, 140, 143, 162, 196, 212, 252, 268, 277, 364, 398, 412, 439], "ζ = 1/2*": [14, 34, 36, 43, 50, 64, 70, 81, 83, 107, 108, 126, 135, 140, 166, 187, 200, 262, 267, 275, 369, 402, 420, 432], "ζ = 3/4*": [19, 32, 43, 53, 55, 68, 71, 82, 83, 111, 116, 124, 130, 137, 159, 182, 193, 263, 270, 273, 369, 402, 426, 436], "ζ = 1": [20, 31, 43, 56, 65, 68, 72, 74, 81, 119, 121, 125, 128, 136, 153, 182, 190, 261, 272, 272, 368, 401, 428, 439]}}, "density_of_states": {"bin_width_cm-1": 25, "percent_of_modes": [1, 14, 17, 7, 9, 10, 4, 5, 3, 4, 5, 4, 0, 0, 4, 1, 8, 4]}, "mean_frequency_cm-1": 170, "mean_frequency_by_element_cm-1": {"Ag": 71, "Ba": 75, "Ti": 267, "S": 219}, "debye_temperature_of_the_mean_frequency_K": 326, "widest_gap_cm-1": 82, "branch_groups": [{"branches": 20, "range_cm-1": [0, 281], "kinetic_energy_percent": {"S": 47, "Ag": 30, "Ba": 15}}, {"branches": 1, "range_cm-1": [363, 369], "kinetic_energy_percent": {"S": 100}}, {"branches": 3, "range_cm-1": [392, 440], "kinetic_energy_percent": {"S": 50, "Ti": 49}}], "zero_point_energy_meV_per_atom": 31.6, "vibrational_free_energy_meV_per_atom": {"50 K": 30, "100 K": 24, "200 K": -1, "298 K": -36, "600 K": -185, "1000 K": -442}, "vibrational_entropy_J_per_K_mol_atoms": {"50 K": 7.5, "100 K": 16.6, "200 K": 29.7, "298 K": 38.5, "600 K": 55.2, "1000 K": 67.8}, "isochoric_heat_capacity_J_per_K_mol_atoms": {"50 K": 10.1, "100 K": 16.1, "200 K": 21.2, "298 K": 23.0, "600 K": 24.4, "1000 K": 24.8}, "isochoric_specific_heat_at_298_K_J_per_g_K": 0.348, "mean_on_site_force_constant_N_per_m": {"Ag": 57, "Ba": 52, "Ti": 266, "S": 114}, "rms_displacement_along_one_axis_at_298_K_Å": null, "rms_displacement_along_one_axis_at_0_K_Å": null, "rms_displacement_by_axis_at_298_K_Å": null}, "structure": {"cell": {"a": 6.551, "b": 7.21, "c": 8.194}, "sites": [["Ag", "4i", 0, 0, 0.3199], ["Ba", "2b", 0.5, 0, 0], ["Ti", "2d", 0, 0.5, 0], ["S", "8k", 0.1892, 0.3102, 0.837]], "relaxed_in": "r²SCAN", "starting_structure": "a calculated one from the Alexandria database"}, "ground_state": {"method": "r²SCAN", "program": "dft", "energy_above_hull_meV_per_atom": 2, "magnetic_order": "none"}, "notes_on_the_results": {"notes": ["No mode is imaginary at the wavevectors that were calculated. Between them the interpolation dips to 4i cm⁻¹ in a few modes, which is probably its own error. Calculated directly at q = (0, 0, 1/4), where it gave 3i, the lowest mode is 14 cm⁻¹.", "The zone's boundary is listed only where a wave doubles the cell. The softest mode there has 89% of its kinetic energy on Ag. Ag moves furthest.", "The displacements are unsettled and may be far off, and the sums at 50 to 200 K are less sure than the rest, since they rest on the longest waves, which the interpolation makes too soft.", "The dispersion's lines are in the reciprocal axes of the conventional cell, and run from Γ up to the wave that doubles the primitive cell. A point with * is interpolated, which is least sure for the lowest branches, and can make a real mode imaginary. At ζ = 0 the longitudinal modes have their shift for that direction. Here the interpolation may well make the lowest modes too soft."]}, "run_times": {"this_property": ["r²SCAN single point (8 atoms, 360 k-points): 33 s on 4 vCPUs (AMD EPYC).", "r²SCAN single point, 65 runs: from 12 s (8 atoms, 360 k-points) to 2.5 min (64 atoms, 40 k-points) on 16 vCPUs, summing to 43 min.", "r²SCAN DFPT permittivity and Born charges with their ground state (8 atoms, 6×6×6 k-mesh, further k-points of its own for the field's response): 53 s on 16 vCPUs (AMD EPYC).", "phonopy, phonon spectrum and thermal properties from given force constants (8 atoms): 3 s on 4 vCPUs (AMD EPYC).", "phonopy, phonon density of states from given force constants (8 atoms): 2 s on 4 vCPUs (AMD EPYC).", "phonopy, phonon dispersion from given force constants (8 atoms): 2 s on 4 vCPUs (AMD EPYC).", "Together these used 12 vCPU-hours."]}}